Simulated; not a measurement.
{"material": "LaPb₃ on 3C-SiC(001)", "family": "contacts to silicon carbide", "design": {"semiconductor": "3C-SiC", "face": "(001)", "contact": "LaPb3"}, "name": "LaPb₃ on 3C-SiC(001)", "semiconductor": "3C-SiC", "semiconductor_face": "(001)", "contact": "LaPb3", "contact_structure": "relaxed from COD 1538830", "contact_space_group": "Pm-3m", "spin": "none, so any magnetic order is left out", "terminating_element": null, "segregated_element": null, "method": "Periodic cells of alternating semiconductor and contact, each with two interfaces and its own orientation of the contact, which takes the strain. The learned potential PET-MAD chose each cell's endings and arrangement. Our DFT code then relaxed all but the semiconductor's middle in r²SCAN (PAW, 480 eV). A barrier joins r²SCAN's Fermi level to the bulk's HSE06 band edges through the electrostatic potential in that middle, with spin–orbit coupling in the valence edge. It and the interface energy are means of the cell's two interfaces. The interface energy is against the bulk semiconductor and the strained contact, whose strain energy is the learned potential's, at the chemical potentials given, which are in the middle of any range that is left free, and against the pure element for any added atoms. That with no reservoir has each cell at the potentials that favour it least, of those that the two crystals allow. A relaxation has settled once its forces are under 0.12 eV/Å and the next step promises under 0.03 eV, or once they are under 0.35 eV/Å and two steps have gained under 0.03 eV.", "check_against_measurements": {"summary": "This method failed its comparison with measurements on such contacts. Against 8 published barriers of cleanly laid or reacted contacts on bare 6H-SiC, it was 0.39 eV off (root mean square), and 0.18 eV too high on average. Seven more, on oxygen-covered 3C-SiC, were 0.71 eV too low. Over all 15, the difference between two contacts was 0.51 eV off, which is worse than the 0.41 eV of predicting none, and had the right sign in only 12 of 23 pairs that differ by 0.2 eV or more. Most compounds, and interface energies, are unchecked. The calculated gaps are 0.11 to 0.14 eV under the measured ones in Hara's thesis (Kyoto University). So these values are this method's, and aren't known to be a real contact's.", "properties": {}}, "notes": ["with one cell, the barrier is that of the arrangement found, and another search could give a different one", "every interface is clean and at 0 K; the search lets the outer 3 to 4 Å of each crystal mix, which for a reactive metal can take up most or all of the contact, as that may be only 11 Å thick", "the search is short and can miss the lowest arrangement, and the barriers have no image lowering or band bending", "the k-mesh is shifted to leave out the zone's centre, so states at a band's very edge aren't sampled; a negative barrier means that the Fermi level lies in the band, and its size is rough", "VASP supplied the band edges' small steps from the k-mesh to the true extrema, and the spin–orbit shift"], "electron_barrier_eV": 0.44, "hole_barrier_eV": 1.78, "hse06_band_gap_eV": 2.22, "interface_energy_J_per_m2": 1.69, "interface_energy_with_no_reservoir_J_per_m2": 2.24, "values_are": "means over the cells", "cells_without_a_result": 0, "barrier_standard_error_eV": 0.27, "barrier_standard_error_is": "from the 0.27 eV by which such a contact's cells usually scatter", "chemical_potentials_against_the_elements_eV": {"Si": -0.36, "C": -0.36, "La": -1.1, "Pb": -0.37}, "cells": [{"contact_face": "(100)", "contact_strains_percent": [-1.6, -1.6], "area_angstrom2": 47.4, "formula": "C45La8Pb20Si50", "electron_barrier_eV": 0.44, "hole_barrier_eV": 1.78, "interface_energy_J_per_m2": 1.69, "k_mesh": [4, 4, 1], "largest_force_eV_per_angstrom": 0.086, "relaxation_settled": true, "thickest_mixed_layer_angstrom": 0.0, "contact_atoms": 28, "contact_atoms_over_3.6_angstrom_from_the_semiconductors": 20, "structure_from_the_learned_potential": {"lattice_angstrom": [[3.079, 6.157, 0.0], [-6.157, 3.079, 0.0], [-1.593, -0.013, 39.882]], "species": ["Pb", "Pb", "Pb", "Pb", "La", "La", "Pb", "Pb", "Si", "Si", "Si", "Si", "Si", "C", "C", "C", "C", "C", "Si", "Si", "Si", "Si", "Si", "C", "C", "C", "C", "C", "Si", "Si", "Si", "Si", "Si", "C", "C", "C", "C", "C", "Si", "Si", "Si", "Si", "Si", "C", "C", "C", "C", "C", "Si", "Si", "Si", "Si", "Si", "C", "C", "C", "C", "C", "Si", "Si", "Si", "Si", "Si", "C", "C", "C", "C", "C", "Si", "Si", "Si", "Si", "Si", "C", "C", "C", "C", "C", "Si", "Si", "Si", "Si", "Si", "C", "C", "C", "C", "C", "Si", "Si", "Si", "Si", "Si", "C", "C", "C", "C", "C", "Si", "Si", "Si", "Si", "Si", "Pb", "Pb", "La", "La", "Pb", "Pb", "Pb", "Pb", "La", "La", "Pb", "Pb", "Pb", "Pb", "Pb", "Pb", "La", "La", "Pb", "Pb"], "cartesian_positions_angstrom": [[1.581, 4.647, -15.612], [0.058, 1.57, -15.529], [-1.508, 6.192, -15.434], [-3.056, 3.106, -15.188], [-0.271, 3.775, -12.987], [-2.83, 8.646, -12.922], [-3.348, 5.146, -12.532], [0.258, 7.246, -12.527], [1.522, 4.623, -10.407], [-1.308, 4.634, -10.353], [-1.759, 7.689, -10.351], [-1.222, 1.549, -10.306], [-4.941, 4.614, -10.309], [-1.54, 6.161, -9.276], [-1.532, 3.1, -9.269], [-4.625, 3.067, -9.269], [1.532, 3.082, -9.261], [1.542, 6.162, -9.256], [-3.078, 3.083, -8.199], [0.005, 6.181, -8.176], [-3.086, 6.142, -8.18], [0.006, 3.098, -8.148], [-3.084, 9.223, -8.149], [-3.079, 1.554, -7.091], [-3.079, 4.612, -7.093], [-3.079, 7.681, -7.081], [-0.0, 4.64, -7.08], [-0.001, 1.543, -7.079], [-1.538, 7.697, -5.991], [-1.542, 4.622, -5.991], [-1.542, 1.545, -5.989], [-4.616, 4.616, -5.99], [1.539, 4.62, -5.986], [-4.618, 3.078, -4.902], [1.539, 3.078, -4.902], [1.539, 6.16, -4.902], [-1.54, 3.084, -4.902], [-1.54, 6.159, -4.902], [0.0, 6.157, -3.81], [-3.079, 3.079, -3.81], [-3.079, 6.157, -3.81], [0.0, 0.0, -3.81], [0.0, 3.079, -3.81], [-3.079, 1.539, -2.721], [-3.079, 4.618, -2.721], [-3.079, 7.696, -2.721], [0.0, 1.539, -2.721], [0.0, 4.618, -2.721], [1.539, 4.618, -1.633], [-1.539, 1.539, -1.633], [-1.539, 4.618, -1.633], [-1.539, 7.696, -1.633], [-4.618, 4.618, -1.633], [1.539, 6.157, -0.544], [-1.539, 3.079, -0.544], [-1.539, 6.157, -0.544], [-4.618, 3.079, -0.544], [1.539, 3.079, -0.544], [-3.079, 6.157, 0.544], [0.0, 0.0, 0.544], [0.0, 3.079, 0.544], [0.0, 6.157, 0.544], [-3.079, 3.079, 0.544], [-3.079, 7.696, 1.633], [0.0, 1.539, 1.633], [0.0, 4.618, 1.633], [-3.079, 1.539, 1.633], [-3.079, 4.618, 1.633], [-1.539, 4.618, 2.721], [-1.539, 7.696, 2.721], [-4.618, 4.618, 2.721], [1.539, 4.618, 2.721], [-1.539, 1.539, 2.721], [-1.539, 6.157, 3.81], [-4.618, 3.079, 3.81], [1.539, 3.079, 3.81], [1.539, 6.157, 3.81], [-1.539, 3.079, 3.81], [-0.002, 3.073, 4.898], [0.002, 6.158, 4.898], [-3.08, 3.074, 4.899], [-3.078, 6.154, 4.895], [0.002, -0.0, 4.899], [-3.096, 4.615, 5.989], [-3.06, 7.693, 5.988], [-0.0, 4.615, 5.987], [-0.011, 1.536, 6.0], [-3.067, 1.537, 5.999], [1.555, 4.608, 7.057], [-1.555, 4.618, 7.059], [-4.637, 4.62, 7.086], [-1.518, 7.685, 7.086], [-1.538, 1.536, 7.108], [1.537, 3.079, 8.167], [-1.538, 6.147, 8.168], [-4.616, 3.074, 8.184], [1.557, 6.146, 8.177], [-1.556, 3.08, 8.18], [0.008, 5.832, 9.214], [-0.006, 3.395, 9.22], [-3.064, 8.997, 9.256], [-3.09, 3.299, 9.264], [-3.08, 6.158, 9.314], [0.475, 1.789, 11.43], [-0.492, 7.429, 11.434], [2.163, 4.875, 11.856], [-2.198, 4.36, 11.873], [-1.549, 1.54, 14.082], [-4.632, 3.08, 14.344], [-0.007, 4.617, 14.43], [-3.092, 6.163, 14.514], [-2.277, 3.853, 16.87], [2.254, 5.397, 16.877], [-0.774, 6.982, 16.846], [0.756, 2.268, 16.852], [-0.009, 4.628, 19.418], [-4.625, 3.086, 19.372], [-3.082, 6.166, 19.38], [-1.546, 1.549, 19.397], [-2.318, 3.818, 21.903], [2.307, 5.436, 21.912], [-0.824, 6.943, 21.954], [0.815, 2.314, 21.946]]}, "structure_relaxed_in_r2scan": {"lattice_angstrom": [[3.079, 6.157, 0.0], [-6.157, 3.079, 0.0], [-1.575, -0.015, 40.013]], "species": ["Pb", "Pb", "Pb", "Pb", "La", "La", "Pb", "Pb", "Si", "Si", "Si", "Si", "Si", "C", "C", "C", "C", "C", "Si", "Si", "Si", "Si", "Si", "C", "C", "C", "C", "C", "Si", "Si", "Si", "Si", "Si", "C", "C", "C", "C", "C", "Si", "Si", "Si", "Si", "Si", "C", "C", "C", "C", "C", "Si", "Si", "Si", "Si", "Si", "C", "C", "C", "C", "C", "Si", "Si", "Si", "Si", "Si", "C", "C", "C", "C", "C", "Si", "Si", "Si", "Si", "Si", "C", "C", "C", "C", "C", "Si", "Si", "Si", "Si", "Si", "C", "C", "C", "C", "C", "Si", "Si", "Si", "Si", "Si", "C", "C", "C", "C", "C", "Si", "Si", "Si", "Si", "Si", "Pb", "Pb", "La", "La", "Pb", "Pb", "Pb", "Pb", "La", "La", "Pb", "Pb", "Pb", "Pb", "Pb", "Pb", "La", "La", "Pb", "Pb"], "cartesian_positions_angstrom": [[1.567, 4.636, -15.646], [0.02, 1.559, -15.474], [-1.52, 6.184, -15.496], [-3.066, 3.102, -15.239], [-0.276, 3.881, -13.016], [-2.81, 8.492, -12.978], [-3.398, 5.11, -12.535], [0.313, 7.242, -12.535], [1.531, 4.619, -10.415], [-1.321, 4.627, -10.343], [-1.744, 7.688, -10.34], [-1.227, 1.542, -10.291], [-4.93, 4.615, -10.29], [-1.537, 6.158, -9.265], [-1.531, 3.098, -9.252], [-4.625, 3.061, -9.249], [1.534, 3.088, -9.248], [1.545, 6.149, -9.25], [-3.077, 3.077, -8.188], [0.009, 6.178, -8.175], [-3.085, 6.138, -8.176], [0.006, 3.102, -8.144], [-3.087, 9.217, -8.145], [-3.08, 1.548, -7.082], [-3.08, 4.609, -7.085], [-3.079, 7.678, -7.074], [0.001, 4.639, -7.071], [0.001, 1.541, -7.075], [-1.538, 7.694, -5.988], [-1.542, 4.621, -5.989], [-1.541, 1.542, -5.988], [-4.615, 4.615, -5.987], [1.541, 4.618, -5.983], [-4.618, 3.076, -4.9], [1.539, 3.077, -4.898], [1.54, 6.158, -4.899], [-1.539, 3.081, -4.9], [-1.539, 6.157, -4.899], [0.0, 6.157, -3.81], [-3.079, 3.079, -3.81], [-3.079, 6.157, -3.81], [0.0, 0.0, -3.81], [0.0, 3.079, -3.81], [-3.079, 1.539, -2.721], [-3.079, 4.618, -2.721], [-3.079, 7.696, -2.721], [0.0, 1.539, -2.721], [0.0, 4.618, -2.721], [1.539, 4.618, -1.633], [-1.539, 1.539, -1.633], [-1.539, 4.618, -1.633], [-1.539, 7.696, -1.633], [-4.618, 4.618, -1.633], [1.539, 6.157, -0.544], [-1.539, 3.079, -0.544], [-1.539, 6.157, -0.544], [-4.618, 3.079, -0.544], [1.539, 3.079, -0.544], [-3.079, 6.157, 0.544], [0.0, 0.0, 0.544], [0.0, 3.079, 0.544], [0.0, 6.157, 0.544], [-3.079, 3.079, 0.544], [-3.079, 7.696, 1.633], [0.0, 1.539, 1.633], [0.0, 4.618, 1.633], [-3.079, 1.539, 1.633], [-3.079, 4.618, 1.633], [-1.539, 4.618, 2.721], [-1.539, 7.696, 2.721], [-4.618, 4.618, 2.721], [1.539, 4.618, 2.721], [-1.539, 1.539, 2.721], [-1.539, 6.157, 3.81], [-4.618, 3.079, 3.81], [1.539, 3.079, 3.81], [1.539, 6.157, 3.81], [-1.539, 3.079, 3.81], [-0.002, 3.077, 4.898], [0.002, 6.159, 4.898], [-3.081, 3.077, 4.897], [-3.079, 6.156, 4.893], [0.002, 0.002, 4.897], [-3.099, 4.618, 5.982], [-3.058, 7.695, 5.98], [-0.0, 4.618, 5.986], [-0.01, 1.539, 5.991], [-3.071, 1.541, 5.991], [1.562, 4.609, 7.052], [-1.562, 4.626, 7.052], [-4.639, 4.626, 7.084], [-1.519, 7.689, 7.084], [-1.54, 1.539, 7.094], [1.548, 3.084, 8.156], [-1.549, 6.152, 8.157], [-4.617, 3.079, 8.171], [1.557, 6.149, 8.152], [-1.558, 3.086, 8.152], [0.005, 5.844, 9.194], [-0.005, 3.391, 9.195], [-3.072, 9.026, 9.243], [-3.084, 3.286, 9.245], [-3.08, 6.158, 9.322], [0.481, 1.88, 11.447], [-0.488, 7.355, 11.447], [2.328, 4.906, 11.901], [-2.339, 4.332, 11.906], [-1.545, 1.54, 14.142], [-4.624, 3.08, 14.409], [-0.004, 4.62, 14.332], [-3.089, 6.163, 14.547], [-2.242, 3.872, 16.898], [2.226, 5.373, 16.911], [-0.782, 6.986, 16.881], [0.765, 2.259, 16.88], [-0.01, 4.622, 19.53], [-4.624, 3.084, 19.412], [-3.089, 6.16, 19.44], [-1.552, 1.544, 19.456], [-2.321, 3.793, 22.02], [2.312, 5.453, 22.024], [-0.818, 6.923, 22.042], [0.803, 2.323, 22.043]]}}], "notes_on_the_results": {"notes": ["the search could add or remove atoms at the chemical potentials given, as if from a reservoir, and the interface energy includes what that gained; had the two crystals been their only source, with pure elements left over, the same cells would give 2.24 J/m², or less if those elements reacted in turn"]}, "run_times": ["structure search with the learned potential PET-MAD (123 atoms): 518 s on 16 vCPUs (AMD EPYC).", "r²SCAN relaxation in our DFT code (123 atoms): 76 s on 16 vCPUs (AMD EPYC).", "r²SCAN single point in our DFT code (123 atoms): 177 s on 16 vCPUs (AMD EPYC)."]}